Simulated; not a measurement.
{"formula": "RhP2", "space_group": "P2_1/c", "property": "point defect", "of": {"defect": "Ge on P's site", "site": ["P", "4e", 0.3398, 0.6198, 0.1335]}, "method": {"name": "DD-RSH-CAM supercell at one k-point, with the atoms held where r²SCAN left them after a search in PBEsol, and corrected for its size", "program": "VASP 6.6.1, with our DFT code for the band gap and the permittivities, and pydefect 0.10.1 for the correction", "known_error": "Four deep acceptors' levels were 0.4 to 1.2 eV deeper than measured."}, "notes": ["This method can miss carriers that trap themselves on low-spin Co in its oxides, so it may miss one on Rh here, and a shallow level may in truth be deep.", "Only the nearest neighbours are listed, so longer bonds may be left out.", "A shallow level's depth isn't the hybrid's own, since the model takes its mass and permittivity from the study in r²SCAN."], "caution": "Some of these results are doubtful; see the notes after them.", "structure": {"cell": {"a": 5.766, "b": 5.81, "c": 5.858, "beta": 112.47}, "sites": [["Rh", "4e", 0.2278, 0.0016, 0.2105], ["P", "4e", 0.1656, 0.1226, 0.813], ["P", "4e", 0.3398, 0.6198, 0.1335]], "relaxed_in": "r²SCAN", "starting_structure": "a calculated one from the Materials Project"}, "values": {"host_band_gap_eV": 0.56, "stable_charges": [0, -1], "transition_levels": [{"charges": "0/-1", "above_valence_band_eV": 0.0, "below_conduction_band_eV": 0.56, "kind": "shallow acceptor"}]}, "ground_state": {"method": "r²SCAN", "program": "our DFT code", "energy_above_hull_meV_per_atom": 0, "magnetic_order": "none"}, "notes_on_the_results": {"notes": ["Charges from +1 to −1 were calculated, in a supercell of 72 atoms whose images lie 10.9 Å apart. There, at one mean-value k-point, away from Γ, VASP relaxed seven defect structures with PBEsol, and then, with r²SCAN, the best at each charge that the defect held. A relaxation stops, often at its first step in the second functional, once it is predicted to gain under 4 meV more in the first or 8 meV in the second, and that gain is counted. One that runs out of steps may have up to 50 meV left. The size correction (after Kumagai and Oba) uses a static permittivity of 24 to 27 by axis. Of two sites it is on the one that is lowest at a charge of −1, by 0.07 eV in PBEsol. Its other charges were started only there, and on another site its levels may differ.", "VASP then ran DD-RSH-CAM on two of the defect's structures and on the perfect cell, with the atoms held. Those are the states that were stable in r²SCAN or might become so, and the hybrid hasn't tested any other charge. The valence-band top is the perfect cell's highest level, moved by r²SCAN's step from its k-point to the true top, and the gap of 0.6 eV is DD-RSH-CAM's by our DFT code. DD-RSH-CAM's share of exact exchange falls from 100% at short range to 5% at long range, which is the inverse of the crystal's electronic permittivity, and is half way between at 0.3 Å. Where a band edge is made of d levels whose shell isn't full, DD-RSH-CAM's gap can be far too wide: by 1 to 3 eV in the monoxides from MnO to NiO (Liu et al., 2020, J. Phys.: Condens. Matter 32, 015502). In our tests it is 0.7 eV too wide in TiO₂, whose shell is empty, and in LiCoO₂, whose cobalt has no moment, it is 6.5 eV where HSE06 gives 4.2.", "As the Fermi level rises through the gap, the defect's charge goes from 0 to −1. (0/−1) is shallow: no deeper state of its hole was found, and a hydrogen-like model with a calculated band mass of 0.39 free-electron masses binds it by under 0.01 eV. No positive state was found to be stable in the gap.", "Counting from the valence-band top, the study from r²SCAN's energies, in HSE06's gap of 0.8 eV, has (0/−1) shallow, under 0.01 eV from the valence-band top by a hydrogen-like model.", "At a charge of −1, it has 1 P at 2.32 Å and 3 Rh at 2.44 to 2.50 Å, where P had 1 P at 2.22 Å and 3 Rh at 2.41 Å.", "In DD-RSH-CAM some of the charge is in a band at a charge of 0, so that state is left out.", "These further numbers aren't settled. A state at a charge of 0 isn't counted, since some of the charge is in a band. If it is counted, then by DD-RSH-CAM's own states, at 0 and −1, (0/−1) lies 0.09 eV above the valence-band top. The energy of so spread a hole depends on the cell. At its one k-point, the perfect crystal's highest filled level lies 0.17 eV below the valence-band top, and the hole gains up to 0.10 eV by exchange with itself.", "The remaining notes are on the crystal's structure and ground state.", "In r²SCAN, a gap as narrow as this crystal's is often half the real one, or less."]}, "run_times": {"this_property": ["Our DFT code, r²SCAN DFPT permittivity and Born charges with their ground state (12 atoms, 128 k-points, 520-point k-mesh for the density and further k-points of its own for the field's response): 1.9 min on 16 vCPUs (AMD EPYC).", "Our DFT code, RPA@r²SCAN dielectric matrix at one q-point with its ground state (12 atoms, 4 k-points, 756 empty bands, 150 eV screening cutoff): 14 s on 16 vCPUs (AMD EPYC).", "Our DFT code, DD-RSH-CAM single point (12 atoms, 90 k-points): 87 s on 16 vCPUs (AMD EPYC).", "Our DFT code, DD-RSH-CAM's screened stand-in single point with band energies (12 atoms, 90 k-points, bands at 7 k-points): 2.9 min on 16 vCPUs (AMD EPYC).", "Our DFT code, r²SCAN single point (12 atoms, 48 k-points): 8 s on 4 vCPUs (AMD EPYC).", "Our DFT code, HSE06 single point with band energies (12 atoms, 90 k-points, bands at 7 k-points): 2.0 min on 16 vCPUs (AMD EPYC).", "Our DFT code, r²SCAN single point with band energies (12 atoms, 5×5×5 k-mesh, bands at 4 k-points): 10 s on 4 vCPUs (AMD EPYC).", "Our DFT code, r²SCAN DFPT Γ-point phonons, permittivity and Born charges with their ground state (12 atoms, 128 k-points, 520-point k-mesh for the density and further k-points of its own for the field's response): 2.2 min on 16 vCPUs (AMD EPYC).", "pydefect, finite-size charge corrections, 7 runs: 3 to 4 s each on 4 vCPUs (AMD EPYC), summing to 22 s.", "Its runs, timed or not, include those on the perfect crystal, and the semilocal search for the defect's structures."]}}